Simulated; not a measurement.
{"formula": "Hf2TiPd4P4", "space_group": "Pm", "property": "Bader charges", "method": {"name": "r²SCAN, with Bader's analysis of the density", "program": "our DFT code", "known_error": "In our tests on over 100 crystals, our DFT code's and VASP's mean charges of an element differed by 0.01 e in the median, and by about 0.3 e at most, in perchlorates, where our DFT code's match a calculation with all the electrons."}, "notes": ["Sites are numbered by element in the order of the structure's list, and are given only where an element's atoms differ by 0.05 e or more.", "A Bader charge is not an oxidation state: in a salt it's usually smaller, and in an alloy it also counts how the atoms share the space.", "Our own script averages the atoms' charges, and gives any maximum of the density on a bond between two like atoms of a non-metal or metalloid to those atoms.", "Electrons between the atoms, as in an electride, count as an atom's unless the density has a maximum there.", "The values leave out spin–orbit coupling."], "structure": {"cell": {"a": 6.364, "b": 3.747, "c": 7.43, "beta": 91.13}, "sites": [["Hf", "1a", 0, 0, 0], ["Hf", "1b", 0.0768, 0.5, 0.3714], ["Ti", "1a", 0.501, 0, 0.859], ["Pd", "1a", 0.3953, 0, 0.257], ["Pd", "1a", 0.8874, 0, 0.6236], ["Pd", "1b", 0.1815, 0.5, 0.7448], ["Pd", "1b", 0.6823, 0.5, 0.124], ["P", "1a", 0.312, 0, 0.5682], ["P", "1a", 0.794, 0, 0.309], ["P", "1b", 0.2929, 0.5, 0.0563], ["P", "1b", 0.7648, 0.5, 0.8076]], "relaxed_in": "r²SCAN", "starting_structure": "a calculated one from the Open Quantum Materials Database"}, "values": {"mean_charges_e": {"Hf": 1.8, "Ti": 1.52, "Pd": -0.38, "P": -0.9}, "charges_of_unlike_sites_e": {"Hf1": 1.77, "Hf2": 1.83, "Pd1": -0.33, "Pd2": -0.32, "Pd3": -0.46, "Pd4": -0.42, "P1": -0.67, "P2": -0.9, "P3": -1.11, "P4": -0.92}, "mean_basin_volumes_Å3": {"Hf": 12.8, "Ti": 10.1, "Pd": 17.0, "P": 18.3}}, "ground_state": {"method": "r²SCAN", "program": "our DFT code", "energy_above_hull_meV_per_atom": 19, "magnetic_order": "none"}, "run_times": {"this_property": ["Our DFT code, r²SCAN single point with Bader charges (11 atoms, 480 k-points): 36 s on 16 vCPUs (AMD EPYC)."]}}